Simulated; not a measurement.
{"step": "Mo(CH2CHCH2)Cp(CO)2* → Mo(CH2CHCH)Cp(CO)2* + H*", "covered_by": "CO*, 16 in the cell, or 9.1 a nm²", "abbreviations": {"Cp": "cyclopentadienyl, C5H5"}, "face": "Mo(110)", "about": "Part of a network of reactions for the thermal atomic layer deposition of Mo on itself. The slab was cut from the crystal at rev-vdW-DF2's lattice (a = 3.149 Å), and is 6.7 Å thick, with its lowest 50% of atoms held. In rev-vdW-DF2's tests of this slab with Cl, CO and an adatom, a finer k-mesh than the energies' moved an energy of adsorption by up to 0.03 eV (1.5%), a wider cell (where the site was the same) by 0.02 eV (0.8%), and more held layers by 0.02 eV (0.9%), where the percentages are of those energies' mean size. ", "method": "Plane-wave PAW DFT in our DFT code. rev-vdW-DF2 made the structures and vibrations, from starts that learned potentials proposed, and r²SCAN+rVV10, optB88-vdW and RPBE are single points on those structures. optB88-vdW is close kin to rev-vdW-DF2, so their agreement shows little. RPBE has no dispersion, so it binds large fragments too weakly, to the slab and to each other. A star marks what is adsorbed. Energies are electronic, with no zero-point energy unless they say so. PET-MAD ran with D3 dispersion. The slab is Mo100, with its lowest 50 atoms held, in a cell of 1.75 nm² by 25 Å, with a dipole correction. Its k-mesh is 2×2 shifted for structures and 3×3 for energies, which are extrapolated from a Gaussian smearing of 0.2 eV. Each energy had a search for lower electronic states. rev-vdW-DF2's also tested for a magnet, and the other methods have spin only where it found one. In a bond or a structure the slab's atoms are marked (s) and the layer's (l), and z is from the slab's highest atom under the layer alone. Atoms count as bonded within 1.22 times the sum of their covalent radii plus 0.1 Å, and hollows of different stacking aren't told apart. Wavenumbers are with the slab held still, so by the reduced mass the stretch of a bond to one of its atoms is too low, by up to about half where that atom is much the lighter. The layer is held still too, so the stretch of a heavy atom's bond to one of its light atoms can be several times too low. The layer's copies are spectators, and whatever the equation names is added to them. Every structure has that same count, which stay whole on the slab but are arranged anew, and its energy is taken against the layer alone, as its own search arranged it, which needn't be the lowest way. What is added can squeeze the spectators into the rest of a small cell, which can cost more than on a wide face at this coverage. Only a metal atom that is added, bare or in a complex, may bond to spectators, and not if one of its ligands is their like. Any other bond to one counts as another species, and so as another step. Whether such a layer would form, or last at a process's temperature, isn't tested here. Each reactant and product is at its lowest found, in a cell of its own with the whole layer. But Mo(CH2CHCH2)Cp(CO)2* was sought by landing the free molecule, so a lower form may lie behind a barrier. A path may pass through such a form, and the values still count from the given one.", "the_layer_alone_in_rev-vdW-DF2": {"copies_by_their_bonds": {"C to 1 Mo": 5, "C to 3 Mo": 4, "C to 2 Mo": 3, "C to 2 Mo; O to 1 Mo": 2, "C to 3 Mo; O to 1 Mo": 1, "C to 4 Mo; O to 2 Mo": 1}}, "search": "The learned potential PET-MAD began 18 scans and 40 guesses with the bonds half made, tried tops in 112 further arrangements of the spectators, and refined the lowest. DFT tried 2 of its lowest paths, and a lower one may exist. Moves between sites, of the spectators too, are taken to be faster than the step.", "known_errors": ["Against 15 barriers of small molecules on Ru, Rh, Ir and NiAl, derived from measurements (three are those of functionals that match molecular beams, one of them RPBE), the mean absolute error was 0.41 eV (46% of the mean size) in rev-vdW-DF2, 0.50 (55%) in r²SCAN+rVV10, 0.35 (39%) in optB88-vdW and 0.16 (18%) in RPBE. On average rev-vdW-DF2 put the 7 from the gas 0.56 eV (77%) too low, the 5 splittings on the surface 0.29 eV (31%) too low and the 3 recombinations 0.28 eV (22%) too high. In rev-vdW-DF2, 29 differences between them of over 0.2 eV (0.87 on average) were 58% off, and 86% had the right sign. So rev-vdW-DF2 missed our pass mark (0.2 eV and 25%, with differences under 50% off and 85% right in sign). RPBE met it. Trends between faces are barely tested. No measured case had a halogen, a precursor or a large ligand, or was on Mo or a silicide.", "In all 26 whole reactions that were checked against tabulated enthalpies (of metal halides, carbonyls and RuO₄), all four methods put the way from the gaseous precursor to the film too far uphill, by a mean 1.6 to 1.9 eV a molecule (47% to 57% of the mean size). Their spread doesn't show this error, and how it's shared among the steps is unknown.", "That check is of clean faces. Among spectators only two values were checked, water's binding among O on Ru and CO's barrier to burning among O on Rh (with 0.44 of a layer, against the measured 0.5), and the mean absolute error was 0.18 eV (20% of the mean size) in rev-vdW-DF2, 0.33 (37%) in r²SCAN+rVV10, 0.18 (21%) in optB88-vdW and 0.27 (30%) in RPBE. These are too few for a pass.", "A lower arrangement may exist. A fragment that is no step's reactant has seldom had such a start.", "Of 161 random states and tops on covered faces, a search twice as long from another seed found one lower by over 0.1 eV for 29 (18%), by 1.12 eV at most, and only a higher one for 25. It found one for 1 of the 2 that had none.", "In 14 random cases with no spin in the narrower cells, VASP's r²SCAN+rVV10 gave the saddles' heights over their two ends within 0.008 eV of this program's on average (1.0% of their mean size), and 0.04 eV at worst."], "outcome": "The top is a saddle that was converged on DFT's forces, with a negative curvature along its mode. DFT relaxations from its two sides gave the structures before and after it. Those could stop at 0.05 eV/Å, so either may be a shelf and no true minimum.", "top_above_the_reactants_eV": {"covered": {"rev-vdW-DF2": 0.5, "r²SCAN+rVV10": 0.54, "optB88-vdW": 0.55, "RPBE": 0.53, "range": "0.05 eV, 9% of their mean size (0.05 eV without RPBE)"}, "clean": {"rev-vdW-DF2": 0.46, "r²SCAN+rVV10": 0.46, "optB88-vdW": 0.51, "RPBE": 0.54}}, "top_above_the_free_molecule_eV": {"covered": {"rev-vdW-DF2": -2.49, "r²SCAN+rVV10": -2.86, "optB88-vdW": -2.22, "RPBE": 1.79, "range": "4.65 eV, 199% of their mean size (0.64 eV without RPBE)", "signs": "differ, but only by RPBE's"}, "clean": {"rev-vdW-DF2": -4.71, "r²SCAN+rVV10": -5.28, "optB88-vdW": -4.35, "RPBE": -1.79}}, "rise_of_the_top_from_the_clean_face_eV": {"rev-vdW-DF2": 2.22, "r²SCAN+rVV10": 2.42, "optB88-vdW": 2.13, "RPBE": 3.59, "range": "1.46 eV, 56% of their mean size (0.29 eV without RPBE)", "signs": "agree"}, "rates": {"about": "By transition-state theory, at kT/h over the highest in free energy of the top and the two sides, with no tunnelling, diffusion or count of equivalent paths. Where two fragments meet, a constant is per site, and is to be multiplied by both coverages. The adsorbate's atoms vibrate harmonically on a rigid slab, with imaginary modes and those under 50 cm⁻¹ raised to that, which understates the entropy of what is loosely bound. They leave out the layer's own vibrations and the entropy of its arrangements. The products apart have no energy here, so no rise to them is counted.", "°C": [200, 300, 400], "forward": {"rev-vdW-DF2_zero_point_change_to_the_top_eV": -0.15, "rev-vdW-DF2_prefactor_over_the_top_at_300_°C_per_s": "1.9e+13", "log10_rate_constant_per_s": {"rev-vdW-DF2": [9.5, 10.3, 10.8], "r²SCAN+rVV10": [9.1, 9.9, 10.5], "optB88-vdW": [9.0, 9.8, 10.4], "RPBE": [9.2, 10.0, 10.6], "range": [0.5, 0.5, 0.4], "range_without_RPBE": [0.5, 0.5, 0.4]}}, "from_the_gas": {"about": "Of an ideal gas that is trapped at every collision, and then either leaves or takes this step, on 15 sites a nm². It assumes a free way to where the path begins, which may be a ready hole in the layer, so the real chance may be orders of magnitude lower.", "collisions_per_site_and_s_at_10_Pa": [5000.0, 4600.0, 4200.0], "log10_chance_per_collision_if_the_way_in_is_free": {"rev-vdW-DF2": [0.0, 0.0, 0.0], "r²SCAN+rVV10": [0.0, 0.0, 0.0], "optB88-vdW": [0.0, 0.0, 0.0], "RPBE": [-25.8, -22.7, -20.5], "range": [25.8, 22.7, 20.5], "range_without_RPBE": [0.0, 0.0, 0.0]}}}, "in_rev-vdW-DF2": {"apart": {"Mo(CH2CHCH2)Cp(CO)2*": "Mo to 3 Mo; C to 2 Mo (×2); H to 1 Mo; C to 1 Mo; C to 3 Mo (×2); O to 2 Mo (×2)"}, "along_the_path": {"before": {"eV_against_the_top_on_the_structures_mesh": -0.49, "parting_C2–H3_Å": 1.15, "bonded": "Mo to 3 Mo; C to 2 Mo (×2); H to 1 Mo; C to 1 Mo; C to 3 Mo (×2); O to 2 Mo (×2)"}, "top": {"eV_against_the_top_on_the_structures_mesh": 0.0, "parting_C2–H3_Å": 1.5, "bonded": "Mo to 3 Mo; C to 2 Mo (×2); H to 1 Mo; C to 1 Mo; C to 3 Mo (×2); O to 2 Mo (×2)"}, "after": {"eV_against_the_top_on_the_structures_mesh": -1.2, "parting_C2–H3_Å": 3.02, "bonded": "Mo to 3 Mo; C to 3 Mo (×3); H to 3 Mo; C to 1 Mo; C to 2 Mo; O to 2 Mo (×2)"}}, "at_the_top": {"bonds_to_the_slab_Å": {"Mo1–Mo(s)": [2.8, 2.88, 3.0], "C2–Mo(s)": [2.22, 2.31], "H3–Mo(s)": [1.8], "C5–Mo(s)": [2.26], "C7–Mo(s)": [2.41, 2.45], "C20–Mo(s)": [2.2, 2.3, 2.37], "O21–Mo(s)": [2.14, 2.31], "C22–Mo(s)": [2.14, 2.3, 2.31], "O23–Mo(s)": [2.12, 2.35]}, "own_bonds_Å": {"Mo1–C2": 2.48, "C2–C5": 1.49, "C5–C7": 1.44, "Mo1–C10": 2.35, "Mo1–C12": 2.36, "C10–C12": 1.42, "Mo1–C14": 2.35, "C12–C14": 1.43, "Mo1–C16": 2.34, "C14–C16": 1.42, "Mo1–C18": 2.33, "C10–C18": 1.43, "C16–C18": 1.43, "Mo1–C20": 1.99, "C20–O21": 1.33, "Mo1–C22": 2.05, "C22–O23": 1.34}, "bader_charge_e": -2.12, "bader_charges_e": {"Mo1": 1.28, "C2": -0.58, "C5": -0.18, "C7": -0.33, "C10": -0.13, "C12": -0.11, "C14": -0.09, "C16": -0.09, "C18": -0.13, "C20": -0.15, "O21": -1.08, "C22": -0.17, "O23": -1.06}, "work_function_eV": {"the_layer_alone": 6.41, "with_it": 5.57}, "wavenumbers_cm-1": "1117i 66 90 101 150 158 163 221 225 247 280 292 311 315 326 328 343 357 368 389 434 436 465 508 509 520 578 588 592 692 710 787 821 821 831 851 857 883 903 931 952 959 999 1006 1009 1051 1060 1113 1115 1120 1160 1170 1248 1320 1347 1357 1387 1413 1417 1652 2571 2938 3028 3103 3124 3139 3156 3159 3171", "to_the_nearest_spectators_Å": ["H9–O(l) 2.19", "H9–O(l) 2.19", "H3–C(l) 2.27"], "structure_Å": "Mo1 0.00 0.00 2.23; C2 -1.19 2.09 1.63; H3 -2.50 2.74 1.30; H4 -1.60 1.46 2.48; C5 -0.69 3.42 2.06; H6 -1.28 4.00 2.78; C7 0.69 3.81 1.90; H8 1.40 2.97 1.91; H9 1.02 4.65 2.52; C10 -0.73 0.34 4.44; H11 -1.65 0.89 4.67; C12 -0.64 -1.06 4.24; H13 -1.47 -1.77 4.25; C14 0.73 -1.38 3.99; H15 1.12 -2.38 3.80; C16 1.48 -0.18 4.04; H17 2.55 -0.09 3.89; C18 0.58 0.90 4.31; H19 0.85 1.95 4.40; C20 1.70 0.49 1.32; O21 3.01 0.57 1.55; C22 -0.06 -1.81 1.27; O23 0.32 -3.06 1.56; Mo(s) -1.73 -0.92 -0.04; Mo(s) 1.08 -0.88 -0.29; Mo(s) 0.12 1.56 -0.09; Mo(s) -2.56 1.73 -0.19; Mo(s) -0.68 4.28 -0.02; Mo(s) 1.94 4.18 -0.18; Mo(s) 2.86 1.68 -0.27; Mo(s) 3.80 -0.81 -0.13; Mo(s) -0.75 -3.43 -0.23; Mo(s) 1.92 -3.45 -0.12; O(l) 2.49 6.25 2.71; O(l) -0.34 6.35 2.75; C(l) -3.65 4.62 1.85"}}, "notes": ["In RPBE the reactant lies above the free molecule at this structure, so barriers and rates from that state mean little there."], "doubts": ["The barrier to getting through the layer from the gas has no estimate here, and may be what limits this step.", "Some of these results are doubtful; see the notes after them."], "notes_on_the_results": {"doubts": ["On PET-MAD 19 of 112 starts of Mo(CH2CHCH2)Cp(CO)2* on the clean face broke up, so it may split as it lands. Its state is only the lowest that stayed whole."]}, "run_times": ["a search for a fragment's layers with the learned potential PET-MAD (166 atoms): 9,360 s on 16 vCPUs (AMD EPYC).", "anneals by molecular dynamics, and relaxations with a learned potential, and not DFT (132 atoms): 78 s on one shared H100.", "relaxations with a learned potential, and not DFT (132 atoms): 2 s on one shared H100.", "rev-vdW-DF2 relaxation of a slab in our DFT code, 4 runs (132 atoms): 332 to 587 s each on 16 vCPUs (AMD EPYC, Intel Xeon).", "rev-vdW-DF2 single point on a slab in our DFT code, with a search for lower electronic states, 3 runs (132 atoms): 94 to 720 s each on 16 vCPUs (AMD EPYC).", "a search for a fragment's poses with the learned potential PET-MAD (123 atoms): 1,533 s on 16 vCPUs (AMD EPYC).", "a search for a step's saddles with the learned potential PET-MAD, 2 runs (123 to 155 atoms): 2,184 to 2,519 s each on 16 vCPUs (AMD EPYC).", "a search for a fragment's poses among spectators with the learned potential PET-MAD (155 atoms): 2,182 s on 16 vCPUs (Intel Xeon).", "rev-vdW-DF2 search for a saddle and its ends in our DFT code, with the learned potential PET-MAD choosing the steps (155 atoms): 4,848 s on 16 vCPUs (Intel Xeon).", "r²SCAN+rVV10 single point on a slab in our DFT code, with a search for lower electronic states, 2 runs (132 to 155 atoms): 402 to 438 s each on 16 vCPUs (AMD EPYC).", "optB88-vdW single point on a slab in our DFT code, with a search for lower electronic states, 2 runs (132 to 155 atoms): 175 to 222 s each on 16 vCPUs (Intel Xeon).", "RPBE single point on a slab in our DFT code, with a search for lower electronic states, 2 runs (132 to 155 atoms): 113 to 171 s each on 16 vCPUs (AMD EPYC, Intel Xeon).", "a run of our DFT code that needed more memory (155 atoms): 491 s on 16 vCPUs (Intel Xeon).", "rev-vdW-DF2 single point on a slab in our DFT code, with a search for lower electronic states (155 atoms): 454 s on 32 vCPUs (Intel Xeon).", "rev-vdW-DF2 force constants of an adsorbate by finite differences in our DFT code, 4 runs (155 atoms): 1,200 to 3,097 s each on 16 vCPUs (AMD EPYC, Intel Xeon)."]}